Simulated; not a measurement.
{"formula": "LiYF4", "space_group": "I4_1/a", "property": "the elastic constants, and the bulk, shear and Young's moduli", "method": {"name": "small strains, starting from the crystal as relaxed in r²SCAN", "program": "our DFT code", "run_in": "r²SCAN", "as_run": ["Our DFT code strained the relaxed crystal, in r²SCAN."], "in_general": "The cell is strained slightly along each independent direction, its atoms are relaxed, and the elastic constants are read from the stresses, in the ground state's own method and magnetic order. The moduli are Hill's means for a dense polycrystal at 0 K. They say how a perfect crystal gives at first, and nothing of when it yields or breaks. Our DFT code, VASP or ABINIT gives the forces and stresses, and our own scripts fit the constants to them. Outside our DFT code they also relax the atoms, and they correct VASP's stress for its cutoff."}, "notes": ["Our DFT code strained the relaxed crystal, in r²SCAN."], "values": {"bulk_modulus_in_GPa": 87, "shear_modulus_in_GPa": 34, "Young's_modulus_in_GPa": 89}, "structure": {"origin_choice": 2, "cell": {"a": 5.158, "c": 10.728}, "sites": [["Li", "4a", 0, 0.25, 0.125], ["Y", "4b", 0, 0.25, 0.625], ["F", "16f", 0.1636, 0.0306, 0.7941]], "relaxed_in": "r²SCAN", "starting_structure": "a measured one from the Crystallography Open Database"}, "notes_on_the_results": {"notes": ["Elastic constants in GPa (atoms relaxed under strains of about 1%, x along a and y in the plane of a and b): C₁₁ = 126, C₁₂ = 57.2, C₁₃ = 64.9, C₃₃ = 171, C₄₄ = 40.6, C₆₆ = 23.3, C₁₆ = 12.9.", "A polycrystal, by Hill's mean: bulk modulus 87.4 GPa, shear modulus 33.6 GPa, Young's modulus 89.5 GPa, Poisson's ratio 0.33."]}, "run_times": {"this_calculation": ["Our DFT code, r²SCAN relaxation in a fixed cell for the elastic constants, 4 runs (12 atoms, 128 k-points): from 12 s (5 steps) to 32 s (6 steps) on 16 vCPUs (AMD EPYC), summing to 80 s.", "Our DFT code, r²SCAN relaxation in a fixed cell for the elastic constants (12 atoms, 128 k-points, 1 step): 8 s on 4 vCPUs (AMD EPYC).", "Together these used 22 vCPU-minutes."]}}